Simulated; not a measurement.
{"formula": "C6H16In2N2Se5", "space_group": "C2/c", "property": "spin–orbit splittings at the band edges", "method": {"name": "r²SCAN with spin–orbit coupling", "program": "dft", "known_error": "In our tests on 11 semiconductors with no atom heavier than tellurium, r²SCAN's split-off energies were typically 5% under the measured ones (in Carrier and Wei, arXiv:cond-mat/0403409), while its gaps are usually too narrow, and its spin splittings have had only one test against measurement (Sakano et al., arXiv:1205.3005)."}, "notes": ["The bands, and so the gap, were made self-consistent with spin–orbit coupling, with no atom moved.", "The crystal has an inversion, which with time reversal keeps every level twofold, so no band's spins are split.", "Coordinates of k are in the reciprocal axes of the conventional cell.", "The remaining notes are on the crystal's structure and ground state.", "The gap in r²SCAN+rVV10 is typically 20 to 30% too narrow, by our tests."], "values": {"r²SCAN_gap_without_the_coupling_eV": 2.09, "r²SCAN_gap_with_the_coupling_eV": 2.07, "valence_top_at": "near k = (0.33, 0, 0.38)", "conduction_bottom_at": "zone-boundary point k = (0.5, 0.5, 0)", "valence_spin_splitting_meV": 0, "valence_spin_splitting_coefficient_α_eV_Å": 0, "conduction_spin_splitting_meV": 0, "conduction_spin_splitting_coefficient_α_eV_Å": 0}, "structure": {"cell": {"a": 11.865, "b": 11.203, "c": 12.652, "beta": 109.02}, "sites": [["N", "8f", 0.2403, 0.1014, 0.315], ["H", "8f", 0.0863, 0.2002, 0.4039], ["H", "8f", 0.0941, 0.4052, 0.479], ["H", "8f", 0.1146, 0.3043, 0.311], ["H", "8f", 0.1701, 0.2424, 0.6173], ["H", "8f", 0.1822, 0.4386, 0.6872], ["H", "8f", 0.1852, 0.0376, 0.331], ["H", "8f", 0.1987, 0.1382, 0.2366], ["H", "8f", 0.2381, 0.4268, 0.4702], ["In", "8f", 0.1187, 0.2502, 0.895], ["C", "8f", 0.1523, 0.2636, 0.3935], ["C", "8f", 0.1769, 0.3593, 0.4836], ["C", "8f", 0.2333, 0.3031, 0.5981], ["Se", "4e", 0, 0.5929, 0.25], ["Se", "8f", 0.0011, 0.0505, 0.6557], ["Se", "8f", 0.166, 0.3, 0.1045]], "relaxed_in": "r²SCAN+rVV10", "starting_structure": "a measured one from the Crystallography Open Database"}, "ground_state": {"method": "r²SCAN+rVV10", "program": "dft", "energy_above_hull_meV_per_atom": 19, "magnetic_order": "none"}, "notes_on_the_results": {"notes": ["Without the coupling, neither edge is a threefold level that lies clear of the other bands, so no split-off energy is given."]}, "run_times": {"this_property": ["r²SCAN single point, 2 runs (62 atoms): 10 s (12 k-points) and 20 s (48 k-points) on 16 vCPUs.", "r²SCAN single point with band energies, 3 runs (62 atoms, 12 k-points): from 20 s (bands at 30 k-points) to 79 s (bands at 56 k-points) on 16 vCPUs, summing to 2.2 min.", "r²SCAN+SOC single point with band energies (62 atoms, 12 k-points, with a search for the band edges over many further k-points): 34 s on 16 vCPUs (AMD EPYC).", "Together these used 53 vCPU-minutes."]}}